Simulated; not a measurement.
{"formula": "C12H8AgF6N6P", "space_group": "P-1", "property": "dielectric response", "method": {"name": "r²SCAN perturbation theory for the field, and r²SCAN+rVV10 finite displacements for the vibrations, at 0 K", "program": "dft", "known_error": "In our tests against measurements, in r²SCAN, electronic permittivities under 5, in transition metals' compounds, were typically 10% off (4 crystals), but no tested crystal was molecular or hydrogen-bonded."}, "notes": ["Harmonic stretches of bonds to H lie several per cent above the real ones.", "In our tests on crystals that have gaps under 1.5 eV and no Pb or Bi, the electronic permittivity was up to 40% off.", "The indices and the reflectance, at normal incidence, hold well below the gap and above the vibrations, and the polarisability is by Clausius and Mossotti's relation. A single permittivity is a mean over directions, and the single index and the reflectance follow from the mean electronic permittivity. The principal indices are listed lowest first, and the birefringence is their spread.", "Tensors have x along a and y in the plane of a and b, and a Born tensor is that of the atom at its site's listed position, with a row for each direction of the field. An element's sites are numbered in the structure's order.", "The listed frequencies are harmonic, at Γ and transverse, with each degenerate set given once, and a negative one is imaginary. Stability away from Γ wasn't calculated.", "The remaining notes are on the crystal's structure and ground state.", "r²SCAN+rVV10 puts Cu's and Ag's filled d levels too high, so such a compound's gap is typically 0.6 to 1.1 eV too narrow, and can close."], "caution": "Some of these results are doubtful; see the notes after them.", "structure": {"cell": {"a": 7.39, "b": 7.347, "c": 7.712, "alpha": 64.16, "beta": 75.63, "gamma": 85.45}, "sites": [["Ag", "1a", 0, 0, 0], ["C", "2i", 0.1434, 0.6202, 0.9255], ["C", "2i", 0.3077, 0.7584, 0.8454], ["C", "2i", 0.3695, 0.1552, 0.313], ["C", "2i", 0.396, 0.9768, 0.291], ["C", "2i", 0.4271, 0.0614, 0.7988], ["C", "2i", 0.4801, 0.7094, 0.7564], ["P", "1g", 0, 0.5, 0.5], ["N", "2i", 0.0263, 0.3007, 0.0509], ["N", "2i", 0.1734, 0.4246, 0.9731], ["N", "2i", 0.282, 0.9321, 0.8656], ["H", "2i", 0.2338, 0.1891, 0.3831], ["H", "2i", 0.2823, 0.8682, 0.3414], ["H", "2i", 0.3994, 0.1984, 0.8201], ["H", "2i", 0.5048, 0.4313, 0.2582], ["F", "2i", 0.0448, 0.6635, 0.5733], ["F", "2i", 0.1433, 0.3469, 0.6173], ["F", "2i", 0.1695, 0.5977, 0.304]], "relaxed_in": "r²SCAN+rVV10", "starting_structure": "a measured one from the Crystallography Open Database"}, "values": {"static_permittivity": null, "electronic_permittivity": 4.23, "ionic_permittivity": null, "refractive_index": 2.06, "principal_refractive_indices": [1.449, 1.87, 2.665], "birefringence": 1.216, "reflectance_below_the_gap": 0.12, "electronic_polarisability_Å3_per_formula_unit": 45.2, "static_permittivity_tensor": null, "electronic_permittivity_tensor": [[3.38, 0.69, -0.56], [0.69, 6.97, -0.09], [-0.56, -0.09, 2.35]], "born_charges_e": [{"site": "Ag", "mean": 0.74, "tensor": [[1.18, -0.29, 0.04], [0.74, 0.18, 0.86], [-0.25, -0.07, 0.86]]}, {"site": "C1", "mean": 0.74, "tensor": [[1.18, 0.81, 0.03], [2.47, 0.27, 2.37], [-0.3, -0.21, 0.77]]}, {"site": "C2", "mean": 0.08, "tensor": [[0.2, -0.31, -0.02], [0.07, -0.01, -0.1], [-0.05, 0.14, 0.06]]}, {"site": "C3", "mean": 0.15, "tensor": [[0.26, 0.13, -0.13], [0.02, 0.15, 0.03], [-0.12, -0.03, 0.03]]}, {"site": "C4", "mean": -0.17, "tensor": [[0.01, -0.24, -0.12], [0.17, -0.45, -0.31], [-0.01, 0.1, -0.07]]}, {"site": "C5", "mean": 0.09, "tensor": [[-0.22, 0.14, 0.19], [-0.47, 0.51, 0.25], [0.11, -0.01, -0.02]]}, {"site": "C6", "mean": -0.24, "tensor": [[-0.4, -0.11, 0.26], [-0.07, -0.13, 0], [0.12, 0.04, -0.18]]}, {"site": "P", "mean": 4.24, "tensor": [[3.93, -0.05, -0.13], [-0.18, 4.33, -0.01], [-0.04, 0.07, 4.46]]}, {"site": "N1", "mean": -0.04, "tensor": [[-0.58, 0.27, -0.29], [-2.08, 0.75, -2.58], [0.2, -0.07, -0.27]]}, {"site": "N2", "mean": -0.36, "tensor": [[-0.48, -0.76, -0.02], [-0.37, -0.27, -0.62], [0.01, 0.21, -0.33]]}, {"site": "N3", "mean": -0.44, "tensor": [[-0.49, 0.3, -0.04], [-0.17, -0.58, 0.41], [0.09, -0.16, -0.23]]}, {"site": "H1", "mean": 0.16, "tensor": [[0.15, -0.07, 0.04], [-0.05, 0.16, 0.05], [0.03, 0.03, 0.16]]}, {"site": "H2", "mean": 0.18, "tensor": [[0.17, 0.08, -0.03], [0.07, 0.17, -0.02], [-0.02, -0.04, 0.21]]}, {"site": "H3", "mean": 0.09, "tensor": [[0.15, -0.09, 0.06], [0.01, 0, 0.1], [0.03, 0.02, 0.12]]}, {"site": "H4", "mean": 0.15, "tensor": [[0.19, 0, 0], [0.03, 0.09, -0.1], [-0.01, -0.03, 0.17]]}, {"site": "F1", "mean": -0.97, "tensor": [[-0.82, -0.19, 0.02], [-0.22, -1.22, -0.16], [-0.03, -0.23, -0.85]]}, {"site": "F2", "mean": -0.95, "tensor": [[-0.95, 0.29, -0.19], [0.33, -0.91, 0.22], [-0.26, 0.17, -0.98]]}, {"site": "F3", "mean": -0.98, "tensor": [[-0.92, -0.07, 0.29], [-0.01, -0.77, 0.03], [0.36, 0.06, -1.24]]}], "infrared_active_frequencies_cm-1": [-19, 54, 64, 72, 85, 107, 138, 153, 163, 209, 306, 307, 314, 324, 375, 417, 441, 455, 544, 547, 550, 583, 652, 747, 760, 796, 813, 823, 830, 925, 1003, 1034, 1040, 1059, 1070, 1082, 1121, 1162, 1186, 1271, 1322, 1358, 1416, 1477, 1508, 1602, 1621, 3161, 3204, 3218, 3227], "permittivity_that_each_adds": null, "other_optical_frequencies_cm-1": [43, 66, 83, 105, 112, 123, 144, 166, 219, 261, 349, 418, 463, 465, 466, 515, 547, 554, 563, 643, 681, 687, 726, 763, 792, 838, 859, 923, 1002, 1028, 1040, 1058, 1083, 1125, 1187, 1305, 1324, 1347, 1427, 1451, 1485, 1511, 1605, 1620, 3161, 3204, 3217, 3229], "highest_polar_longitudinal_frequency_cm-1": 3228}, "ground_state": {"method": "r²SCAN+rVV10", "program": "dft", "energy_above_hull_meV_per_atom": 276, "magnetic_order": "none"}, "notes_on_the_results": {"notes": ["The least direct gap is only 0.54 eV in r²SCAN+rVV10, whose gaps are usually too narrow, so the electronic permittivity and the figures that grow with it may be too large. In our tests r²SCAN's ε∞ was 7% above measurement in GaAs, but 29% in Cu₂O, whose band edge has d states.", "The static permittivity is too unsure to count as a result. A polar vibration, at 19i cm⁻¹, is too near zero to tell whether the crystal would distort, since for such a vibration a real frequency under 36 cm⁻¹ can't be told from an imaginary one. From the electrons and the real vibrations alone, the static permittivity would be principal values of 3.20, 4.42 and 13.9, with a mean of 7.18. That leaves out a polar vibration that came out imaginary or at zero, so a real crystal's value may be far higher for a field along that vibration's dipole.", "The lowest optical vibration's kinetic energy is 35% Ag, 34% N and 18% C, and the highest one's 91% H.", "By site, the lowest vibration's kinetic energy is 35% Ag, 16% N1 and 11% N2.", "The structure's symmetry forbids piezoelectricity."]}, "run_times": {"this_property": ["r²SCAN+rVV10 finite-difference Γ-point phonons with their ground state, 2 runs (34 atoms): 29 min (120 k-points) and 96 min (448 k-points) on 16 vCPUs (AMD EPYC).", "r²SCAN DFPT permittivity and Born charges with their ground state (34 atoms, 120 k-points, 210-point k-mesh for the density and further k-points of its own for the field's response): 8.3 min on 16 vCPUs (AMD EPYC).", "Together these used 36 vCPU-hours."]}}